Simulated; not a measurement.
{"formula": "Na2S2O7", "space_group": "P-1", "property": "electronic permittivity and Born charges", "method": {"name": "HSE06 perturbation theory, with the ions held, on the structure from r²SCAN", "program": "dft", "known_error": "In our tests of HSE06 on 19 crystals without moments, the electronic permittivity was typically 2% from the measured one, and at worst 35% too low."}, "notes": ["The indices and the reflectance, at normal incidence, hold well below the gap and above the vibrations, and the polarisability is by Clausius and Mossotti's relation. A single permittivity is a mean over directions, and the single index and the reflectance follow from the mean electronic permittivity. The principal indices are listed lowest first, and the birefringence is their spread.", "Tensors have x along a and y in the plane of a and b, and a Born tensor is that of the atom at its site's listed position, with a row for each direction of the field. An element's sites are numbered in the structure's order.", "The structure's stability wasn't tested in HSE06.", "The remaining notes are on the crystal's structure and ground state.", "The gap in r²SCAN is typically 20 to 30% too narrow, by our tests."], "values": {"electronic_permittivity": 2.22, "refractive_index": 1.49, "principal_refractive_indices": [1.473, 1.476, 1.522], "birefringence": 0.05, "reflectance_below_the_gap": 0.039, "electronic_polarisability_Å3_per_formula_unit": 9.63, "electronic_permittivity_tensor": [[2.17, -0.01, 0.01], [-0.01, 2.2, -0.05], [0.01, -0.05, 2.29]], "born_charges_e": [{"site": "Na1", "mean": 1.17, "tensor": [[1.21, 0.02, -0.04], [0.06, 1.21, 0.14], [-0.07, 0.07, 1.09]]}, {"site": "Na2", "mean": 1.2, "tensor": [[1.25, -0.03, 0.04], [-0.03, 1.19, -0.09], [0.05, 0.03, 1.17]]}, {"site": "S1", "mean": 3.32, "tensor": [[3.03, -0.18, 0.26], [0.16, 3.31, -0.34], [-0.41, -0.17, 3.63]]}, {"site": "S2", "mean": 3.29, "tensor": [[3.01, 0.11, -0.17], [-0.23, 3.27, -0.14], [0.48, -0.37, 3.6]]}, {"site": "O1", "mean": -1.26, "tensor": [[-0.99, 0.28, 0.14], [0.25, -1.53, -0.26], [0.31, -0.42, -1.25]]}, {"site": "O2", "mean": -1.24, "tensor": [[-1.3, -0.39, -0.05], [-0.53, -1.49, -0.03], [0.12, 0.06, -0.92]]}, {"site": "O3", "mean": -1.19, "tensor": [[-1.54, -0.44, -0.09], [-0.29, -1.1, -0.06], [-0.3, -0.13, -0.93]]}, {"site": "O4", "mean": -1.22, "tensor": [[-0.87, 0.12, 0.08], [0.18, -1.8, -0.3], [-0.05, -0.07, -0.98]]}, {"site": "O5", "mean": -1.28, "tensor": [[-1.6, 0.31, -0.43], [0.3, -1.04, 0.24], [-0.44, 0.2, -1.2]]}, {"site": "O6", "mean": -1.57, "tensor": [[-0.95, 0.15, -0.18], [0.1, -1.14, 0.81], [-0.15, 0.83, -2.62]]}, {"site": "O7", "mean": -1.23, "tensor": [[-1.23, 0.06, 0.43], [0.04, -0.89, 0.02], [0.48, -0.03, -1.58]]}]}, "structure": {"cell": {"a": 6.751, "b": 6.818, "c": 6.861, "alpha": 83.57, "beta": 62.97, "gamma": 83.66}, "sites": [["Na", "2i", 0.1184, 0.1655, 0.255], ["Na", "2i", 0.2712, 0.3616, 0.6749], ["S", "2i", 0.2336, 0.6596, 0.2501], ["S", "2i", 0.3581, 0.8587, 0.8134], ["O", "2i", 0.0845, 0.8291, 0.35], ["O", "2i", 0.1161, 0.5101, 0.2172], ["O", "2i", 0.2061, 0.74, 0.7912], ["O", "2i", 0.2645, 0.0526, 0.8917], ["O", "2i", 0.3777, 0.5842, 0.3492], ["O", "2i", 0.4159, 0.739, 0.0096], ["O", "2i", 0.4183, 0.1437, 0.3639]], "relaxed_in": "r²SCAN", "starting_structure": "a measured one from the Crystallography Open Database"}, "ground_state": {"method": "r²SCAN", "program": "dft", "energy_above_hull_meV_per_atom": 0, "magnetic_order": "none"}, "run_times": {"this_property": ["HSE06 single point (22 atoms, 12 k-points): 13 s on 16 vCPUs (AMD EPYC).", "HSE06 DFPT permittivity and Born charges with their ground state (22 atoms, 12 k-points, further k-points of its own for the field's response): 80 s on 16 vCPUs (AMD EPYC).", "Together these used 25 vCPU-minutes."]}}